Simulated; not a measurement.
{"formula": "In2S5", "space_group": "C2/c", "property": "spin–orbit splittings at the band edges", "method": {"name": "r²SCAN with spin–orbit coupling", "program": "dft", "known_error": "In our tests on 11 semiconductors with no atom heavier than tellurium, r²SCAN's split-off energies were typically 5% under the measured ones (in Carrier and Wei, arXiv:cond-mat/0403409), while its gaps are usually too narrow, and its spin splittings have had only one test against measurement (Sakano et al., arXiv:1205.3005)."}, "notes": ["The bands, and so the gap, were made self-consistent with spin–orbit coupling, with no atom moved.", "The crystal has an inversion, which with time reversal keeps every level twofold, so no band's spins are split.", "The remaining notes are on the crystal's structure and ground state.", "The gap in r²SCAN+rVV10 is typically 20 to 30% too narrow, by our tests."], "caution": "The crystal's structure or ground state is in some doubt; see the notes after the results.", "values": {"r²SCAN_gap_without_the_coupling_eV": 1.42, "r²SCAN_gap_with_the_coupling_eV": 1.42, "valence_top_at": "Γ", "conduction_bottom_at": "Γ", "valence_spin_splitting_meV": 0, "valence_spin_splitting_coefficient_α_eV_Å": 0, "conduction_spin_splitting_meV": 0, "conduction_spin_splitting_coefficient_α_eV_Å": 0}, "structure": {"cell": {"a": 14.901, "b": 3.989, "c": 34.318, "beta": 100.05}, "sites": [["In", "8f", 0.0272, 0.2107, 0.4505], ["In", "8f", 0.1186, 0.2932, 0.6203], ["In", "8f", 0.2029, 0.1701, 0.7868], ["S", "4e", 0, 0.4041, 0.25], ["S", "8f", 0.022, 0.2026, 0.126], ["S", "8f", 0.0501, 0.2973, 0.798], ["S", "8f", 0.0713, 0.2962, 0.5413], ["S", "8f", 0.189, -0.0605, 0.9629], ["S", "8f", 0.199, 0.2315, 0.9148], ["S", "8f", 0.1913, 0.1743, 0.7083], ["S", "8f", 0.2171, -0.0791, 0.8676]], "relaxed_in": "r²SCAN+rVV10", "starting_structure": "a guess, made by putting other elements into another crystal's structure, and relaxing or resizing it with learned potentials"}, "ground_state": {"method": "r²SCAN+rVV10", "program": "dft", "energy_above_hull_meV_per_atom": 81, "magnetic_order": "none"}, "notes_on_the_results": {"notes": ["Without the coupling, neither edge is a threefold level that lies clear of the other bands, so no split-off energy is given.", "The remaining notes are on the crystal's structure and ground state.", "The crystal's relaxation moved far from the starting structure.", "Another structure of this formula, one built by analogy with a form of In₂Te₅, in space group Cc, lies 8 meV per atom below the crystal."]}, "run_times": {"this_property": ["r²SCAN single point, 2 runs (42 atoms): 12 s (20 k-points) and 17 s (45 k-points) on 16 vCPUs (AMD EPYC).", "r²SCAN single point with band energies, 2 runs (42 atoms, 20 k-points): 16 s (bands at 5 k-points) and 29 s (bands at 40 k-points) on 16 vCPUs (AMD EPYC).", "r²SCAN+SOC single point with band energies (42 atoms, 20 k-points, with a search for the band edges over many further k-points): 59 s on 16 vCPUs (AMD EPYC).", "Together these used 35 vCPU-minutes."]}}